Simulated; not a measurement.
{"formula": "C10H10F2N2O4", "space_group": "P2_1", "property": "spin–orbit splittings at the band edges", "method": {"name": "r²SCAN with spin–orbit coupling", "program": "dft", "known_error": "In our tests on 11 semiconductors with no atom heavier than tellurium, r²SCAN's split-off energies were typically 5% under the measured ones (in Carrier and Wei, arXiv:cond-mat/0403409), while its gaps are usually too narrow, and its spin splittings have had only one test against measurement (Sakano et al., arXiv:1205.3005)."}, "notes": ["The bands, and so the gap, were made self-consistent with spin–orbit coupling, with no atom moved.", "Coordinates of k are in the reciprocal axes of the conventional cell.", "The remaining notes are on the crystal's structure and ground state.", "In a crystal of molecules, the gap in r²SCAN+rVV10 was typically 35 to 45% narrower than by G₀W₀ in our tests."], "structure": {"cell": {"a": 6.42, "b": 6.953, "c": 11.21, "beta": 97.71}, "sites": [["C", "2a", 0.0132, 0, 0.3861], ["C", "2a", 0.1407, 0.3372, 0.312], ["C", "2a", 0.1429, 0.1226, 0.3169], ["C", "2a", 0.1647, 0.4471, 0.9616], ["C", "2a", 0.2416, 0.0098, 0.4283], ["C", "2a", 0.2553, 0.6064, 0.9063], ["C", "2a", 0.3307, 0.8712, 0.2436], ["C", "2a", 0.3846, 0.8634, 0.382], ["C", "2a", 0.3945, 0.2318, 0.8639], ["C", "2a", 0.4103, 0.5741, 0.8389], ["H", "2a", 0.0474, 0.3927, 0.379], ["H", "2a", 0.0684, 0.3841, 0.223], ["H", "2a", 0.1587, 0.1502, 0.9603], ["H", "2a", 0.1981, 0.7495, 0.9205], ["H", "2a", 0.2488, 0.7419, 0.2072], ["H", "2a", 0.293, 0.0858, 0.5114], ["H", "2a", 0.3639, 0.7178, 0.4142], ["H", "2a", 0.3969, 0.4636, 0.2671], ["H", "2a", 0.4858, 0.6888, 0.7958], ["H", "2a", 0.4531, 0.4073, 0.5903], ["O", "2a", 0.0284, 0.4578, 0.0296], ["O", "2a", 0.2018, 0.034, 0.214], ["O", "2a", 0.3507, 0.4065, 0.3384], ["O", "2a", 0.4479, 0.0674, 0.8407], ["N", "2a", 0.2394, 0.2676, 0.9335], ["N", "2a", 0.4864, 0.3936, 0.822], ["F", "2a", 0.0735, 0.3351, 0.6626], ["F", "2a", 0.1228, 0.5849, 0.5479]], "relaxed_in": "r²SCAN+rVV10", "starting_structure": "a measured one from the Crystallography Open Database"}, "values": {"r²SCAN_gap_without_the_coupling_eV": 3.99, "r²SCAN_gap_with_the_coupling_eV": 3.99, "valence_top_at": "near k = (0.12, 0.38, 0.42)", "conduction_bottom_at": "near k = (0.33, 0, −0.5)", "valence_spin_splitting_meV": 1, "conduction_spin_splitting_meV": 0}, "ground_state": {"method": "r²SCAN+rVV10", "program": "dft", "energy_above_hull_meV_per_atom": 303, "magnetic_order": "none"}, "notes_on_the_results": {"notes": ["Without the coupling, neither edge is a threefold level that lies clear of the other bands, so no split-off energy is given.", "Spins at the valence edge: the band's two branches lie within 1 meV of each other. The edge lies 0.169 Å⁻¹ from the zone-boundary point k = (0, 0.5, 0.5), where time reversal makes them meet, and 9.2 meV higher than the band there. That is more than the splitting, so the edge has been moved by something else, and no linear coefficient describes it.", "Spins at the conduction edge: the band's two branches lie within 1 meV of each other. The edge lies 0.165 Å⁻¹ from the zone-boundary point k = (0.5, 0, −0.5), where time reversal makes them meet, and 2.1 meV lower than the band there. That is more than the splitting, so the edge has been moved by something else, and no linear coefficient describes it.", "The remaining notes are on the crystal's structure and ground state.", "Its volume ends 8% smaller than in the measured structure from which it began. The calculation leaves out thermal and zero-point expansion."]}, "run_times": {"this_property": ["r²SCAN single point, 2 runs (56 atoms): 13 s (24 k-points) and 28 s (90 k-points) on 16 vCPUs (Intel Xeon).", "r²SCAN single point with band energies, 2 runs (56 atoms, 24 k-points): 13 s (bands at 37 k-points) and 32 s (bands at 76 k-points) on 16 vCPUs (AMD EPYC).", "r²SCAN+SOC single point with band energies (56 atoms, 24 k-points, with a search for the band edges over many further k-points): 2.7 min on 16 vCPUs (Intel Xeon).", "Together these used 66 vCPU-minutes."]}}